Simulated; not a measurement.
{"formula": "Sr2EuMoO6", "space_group": "C2/m", "property": "relaxed structure and formation energy", "method": {"name": "r²SCAN", "program": "dft", "known_error": "On oxides and halides in our tests, it missed measured formation enthalpies by 0.07 eV per atom and volumes by 1% on average. Its competing phases and elements may have used any of our builds. Put on one zero, their energies agreed within 0.13 meV per atom in nine of ten, but about one magnetic run in fifty ended in another state."}, "notes": ["A learned potential took the relaxation's first steps, and DFT finished it. No distortion of lower symmetry was looked for, except any that an order of spins or orbitals brings, so the crystal may be unstable against one.", "The hull is built from a list of measured and predicted phases of these elements, in the same method. Most of those were relaxed by a learned potential and then loosely by DFT, which in a few left the potential's cell as it was.", "In our tests the cohesive energies of 22 transition metals missed by 0.4 eV per atom on average, and a compound carries its elements' errors in proportion.", "A label such as O1 counts that element's sites, in the structure's order.", "Through its 9 O, Sr shares faces with 1 Sr, 1 Eu and 2 Mo, edges with 4 Sr, 3 Eu and 1 Mo, and corners with 6 Sr and 1 Mo. Through its 6 O, Eu shares faces with 2 Sr, edges with 6 Sr, and corners with 6 Mo. Through its 6 O, Mo shares faces with 4 Sr, edges with 2 Sr, and corners with 2 Sr and 6 Eu.", "r²SCAN can make the volume of a compound of divalent Eu 5% too small. It also binds trivalent Eu too weakly, by about 0.6 eV for each Eu atom beyond its usual error, in our test against measurement.", "r²SCAN can choose the wrong magnetic order in a metal."], "caution": "Some of these results are doubtful; see the notes after them.", "values": {"formation_energy_eV_per_atom": -2.893, "energy_above_hull_meV_per_atom": 12, "cohesive_energy_eV_per_atom": 5.74, "band_gap_eV": 0.0, "states_at_fermi_level_per_eV_per_atom": 0.3, "unenhanced_sommerfeld_coefficient_mJ_per_K2_per_mol_of_atoms": 0.71, "density_g_per_cm3": 5.98, "volume_Å3_per_atom": 14.41, "magnetic_order": "ferromagnetic", "kind_of_order_is_decided_in_this_method": true, "net_moment_μB_per_formula_unit": 7.0, "dimensions_of_bonding": 3, "is_polar": false, "nearest_neighbours_Å": {"Mo–O": 1.95, "Eu–O": 2.32, "Sr–O": 2.51}, "neighbours": {"Sr": "9 O (5 at 2.51 to 2.60 and 4 at 3.01 to 3.25 Å) [3 more O at 3.43 to 3.44 Å]", "Eu": "6 O (4 at 2.32 and 2 at 2.36 Å) [EuO₆ octahedron, angles 85 to 95°]", "Mo": "6 O at 1.95 Å [MoO₆ octahedron]", "O1": "1 Mo at 1.95 Å, 1 Eu at 2.36 Å and 3 Sr (1 at 2.51 and 2 at 3.01 Å)", "O2": "1 Mo at 1.95 Å, 1 Eu at 2.32 Å and 3 Sr (1 at 2.56, 1 at 2.60 and 1 at 3.25 Å)"}, "shortest_distances_of_other_pairs_Å": {"Sr–Mo": 3.5, "Sr–Eu": 3.57}, "lowest_mixture_of_other_formulas": [{"formula": "Sr3MoO6", "space_group": "P1", "share_of_atoms": 0.667, "formation_energy_eV_per_atom": -2.873, "structure_is_by_analogy": true}, {"formula": "Eu3MoO6", "space_group": "R-3", "share_of_atoms": 0.333, "formation_energy_eV_per_atom": -2.945, "structure_is_by_analogy": true}], "energy_above_that_mixture_meV_per_atom": 4}, "structure": {"cell": {"a": 10.046, "b": 5.86, "c": 5.933, "beta": 124.38}, "sites": [["Sr", "4i", 0.2458, 0, 0.7287], ["Eu", "2a", 0, 0, 0], ["Mo", "2d", 0, 0.5, 0.5], ["O", "4i", 0.2782, 0, 0.1811], ["O", "8j", 0.0559, 0.2674, 0.332]], "relaxed_in": "r²SCAN", "before_relaxation": {"source": "a calculated one, made by putting other elements into a structure from the Materials Project or the Crystallography Open Database and relaxing it with the learned potential PET-OMat", "space_group": "C2/m", "cell": {"a": 10.2, "b": 5.951, "c": 5.975, "beta": 125.03}, "sites": [["Sr", "4i", 0.2473, 0, 0.7273], ["Eu", "2a", 0, 0, 0], ["Mo", "2d", 0, 0.5, 0.5], ["O", "4i", 0.279, 0, 0.1808], ["O", "8j", 0.0561, 0.2659, 0.3283]]}}, "notes_on_the_results": {"notes": ["The states at the Fermi level are averaged over about 0.1 eV. Its bands overlap so little that this average may be what gives it most of them, so they and the Sommerfeld coefficient are only rough.", "The formation energy is relative to fcc Sr (ferromagnetic in r²SCAN, unlike the real metal; the moments lower that metal by about 8 meV per Sr atom), distorted bcc Eu (antiferromagnetic in r²SCAN), bcc Mo and O₂ molecules.", "The crystal lies 12 meV per atom above another structure of this formula, one built by analogy with a form of Sr₂GdMoO₆, in space group P2_1/c. That structure has a formation energy of −2.904 eV per atom and 14.4 Å³ per atom, and is listed with 20 atoms in its primitive cell. On its own mesh of k-points, that structure's gap is zero in r²SCAN (a full calculation may find another magnetic order, and a gap that differs by about 1 eV).", "Its Eu has a moment of about 6 μB, which marks it as trivalent, or nearly so. The real trivalent ion has no moment in its ground state, since its orbital moment, which is left out here, cancels its spin. r²SCAN also puts its one empty majority-spin 4f level at or just above the Fermi level, which closes any real gap or makes it far too narrow.", "It has no gap, as the valence and conduction bands overlap, by at least 0.09 eV. r²SCAN puts europium's filled 4f states too high, which often closes a gap, and then makes its magnetic order unreliable. In that functional the crystal's electrons nearly fill whole bands, so the real one may well be a semiconductor."]}, "run_times": {"relaxation_and_ground_state": ["r²SCAN single point, 3 runs (10 atoms, spin-polarised): from 18 s (4×4×4 k-mesh) to 25 s (192 k-points, light settings) on 4 vCPUs (Intel Xeon), summing to 65 s.", "r²SCAN single point, 12 runs (spin-polarised): from 8 s (20 atoms, 96 k-points, light settings) to 2.1 min (40 atoms, 256 k-points) on 16 vCPUs, summing to 7.0 min.", "r²SCAN relaxation, 3 runs (spin-polarised): from 25 s (10 atoms, 294 k-points, 6 steps) to 11 min (40 atoms, 84 k-points, 7 steps) on 16 vCPUs (Intel Xeon), summing to 12 min.", "r²SCAN single point with band energies, 3 runs (10 atoms, 1,024 k-points, spin-polarised): from 32 s (bands at 33 k-points) to 60 s (bands at 430 k-points) on 16 vCPUs (Intel Xeon), summing to 2.5 min.", "Together these used 5.8 vCPU-hours."]}}